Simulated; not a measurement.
{"formula": "Cu2ZnSiTe4", "space_group": "I-42m", "property": "point defect", "of": {"defect": "F on Te's site"}, "method": {"name": "r²SCAN+rVV10 supercell at one k-point, searched from several starting structures in PBEsol, corrected for its size, and set against HSE06's band edges, with the energies of the states that are stable or nearly so from a larger supercell of 128 atoms", "program": "VASP 6.6.1, with our DFT code for the band edges and the permittivity, and pydefect 0.10.1 for the correction", "known_error": "Twenty donors' levels were 0.15 eV from measured ones on average, but the seven deeper than 0.1 eV were 0.4 off and the worst 1.4; formation energies were 0.5 eV off for Schottky and Frenkel pairs, nearly all in halides, and a like calculation of neutral oxygen vacancies was 0.8 eV off; those tests had no larger supercell."}, "notes": ["Charges from +1 to −1 were calculated, in a supercell of 48 atoms whose images lie 11.1 Å apart. There, at one mean-value k-point, away from Γ, VASP relaxed eleven defect structures with PBEsol, and then, with r²SCAN+rVV10, the best at each charge that the defect held. A relaxation stops, often at its first step in the second functional, once it is predicted to gain under 4 meV more in the first or 8 meV in the second, and that gain is counted. One that runs out of steps may have up to 50 meV left. The size correction (after Kumagai and Oba) uses a static permittivity of 12.6 to 12.7 by axis.", "F₂ is taken as no richer than at 1000 K and 1 bar, and all else is at 0 K.", "Only the nearest neighbours are listed, so longer bonds may be left out.", "The remaining notes are on the crystal's structure and ground state.", "r²SCAN+rVV10 puts Cu's and Ag's filled d levels too high, so such a compound's gap is typically 0.6 to 1.1 eV too narrow, and can close.", "With spin–orbit coupling a gap in r²SCAN+rVV10 is usually too narrow, so it needn't be nearer the real one than the gap without."], "structure": {"cell": {"a": 5.947, "c": 11.842}, "sites": [["Cu", "4d", 0, 0.5, 0.25], ["Zn", "2a", 0, 0, 0], ["Si", "2b", 0, 0, 0.5], ["Te", "8i", 0.2422, 0.2422, 0.3703]], "relaxed_in": "r²SCAN+rVV10", "starting_structure": "a calculated one from the Materials Project"}, "values": {"host_band_gap_eV": 1.03, "stable_charges": [1, -1], "transition_levels": [{"charges": "+1/-1", "above_valence_band_eV": 0.88, "below_conduction_band_eV": 0.16}], "formation_energy_with_fermi_level_at_valence_band_top_eV": {"+1": 1.7, "-1": 3.45}, "formation_energy_with_fermi_level_in_mid_gap_eV": 2.22, "growth_for_these_energies": {"favours_the_defect": "most", "chemical_potentials_from_elements_at_0_K_eV": {"F": -4.25, "Te": -0.15}, "in_equilibrium_with": ["the phases into which the crystal would decompose, in its place", "solid Cu₄Si from our own calculations", "solid ZnTe from the Materials Project", "solid Cu₃SiTe₄ from Alexandria", "solid SiF₄ from the Materials Project"]}}, "ground_state": {"method": "r²SCAN+rVV10", "program": "our DFT code", "energy_above_hull_meV_per_atom": 11, "magnetic_order": "none"}, "notes_on_the_results": {"notes": ["Aligned by the mean electrostatic potential, HSE06's valence-band top lies 0.42 eV below r²SCAN+rVV10's, and its conduction-band bottom 0.11 eV above r²SCAN+rVV10's, whose gap is 0.50 eV with the supercell's settings. These values leave out spin–orbit coupling, which narrows the ground state's gap by 0.17 eV. Unless it is said below, a deep level stays put while those edges move, so its depth changes by that edge's shift.", "With r²SCAN+rVV10, VASP also relaxed the states that are stable or nearly so in a larger supercell, of 128 atoms whose images lie 16.8 Å apart, and corrected them likewise. That changed their energies by −0.01 eV at +1, +0.02 eV at 0 and +0.02 eV at −1. The results include those changes, while the structures and any other state's energy are the first cell's. Counting from the valence-band top, the first cell alone gave (+1/−1) at 0.86 eV.", "The level (+1/−1) takes more than one electron at once (negative U), and there the charge 0 lies 0.14 eV higher by a hydrogen-like estimate.", "At a charge of +1, it has 1 Si at 1.62 Å, where Te had 2 Cu at 2.54 Å, 1 Si at 2.55 Å and 1 Zn at 2.66 Å (of which 2 Cu are now 3.57 to 3.62 Å away and 1 Zn is now 3.65 Å away), and lies 1.0 Å off the site. At a charge of −1, it has 1 Zn at 1.92 Å and 1 Cu at 2.09 Å, where Te had 2 Cu at 2.54 Å, 1 Si at 2.55 Å and 1 Zn at 2.66 Å (of which 1 Cu is now 3.31 Å away and 1 Si is now 3.00 Å away), and lies 1.0 Å off the site.", "These energies put the crystal 11 meV per atom above its competing phases of other formulas, which is within the functional's error, so it is taken as level with them, which narrows the chemical potentials' range or fixes them."]}, "run_times": {"this_property": ["Our DFT code, r²SCAN single point, 2 runs (8 atoms): 11 s (200 k-points) and 14 s (75 k-points) on 4 vCPUs (Intel Xeon).", "Our DFT code, r²SCAN single point with band energies, 3 runs (8 atoms): from 9 s (5×5×5 k-mesh, bands at 4 k-points) to 24 s (147 k-points, bands at 70 k-points) on 4 vCPUs (Intel Xeon 6975P-C), summing to 44 s.", "Our DFT code, HSE06 single point with band energies (8 atoms, 75 k-points, bands at 3 k-points): 61 s on 16 vCPUs (AMD EPYC).", "Our DFT code, r²SCAN DFPT Γ-point phonons, permittivity and Born charges with their ground state (8 atoms, 200 k-points, further k-points of its own for the field's response): 5.5 min on 4 vCPUs (Intel Xeon Platinum 8488C).", "pydefect, finite-size charge corrections, 12 runs: 2 to 3 s each on 4 vCPUs, summing to 26 s.", "Its runs, timed or not, include those on the perfect crystal, and any on an element, but not those behind its hull of competing phases."]}}